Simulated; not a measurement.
{"property": "XPS core-level shifts at a defect", "host": "wurtzite AlN", "formula": "AlN", "space_group": "P6_3mc", "defect": "B on a site of Al next to a vacancy of Al", "symbol": "B_Al–v_Al(-3)", "charge": -3, "series": ["Core-level shifts of B in wurtzite AlN", "Core-level shifts of the host's atoms around a guest on a site of Al next to a vacancy of Al in wurtzite AlN"], "method": "Every value is calculated by DFT, and not measured, in the plane-wave PAW program VASP 6.6.1. The cell has 160 sites, on a lattice from r²SCAN in our DFT code, with one mean-value k-point, a cutoff of 410 eV and the PAW files Al_GW, B_GW and N. The start is the lowest state of this charge in an earlier search of many sites, shapes and spins, in r²SCAN and HSE06. Its relaxation is in the meta-GGA r²SCAN, as a closed shell. That state's bonds, charges and core levels are used to choose at most three atoms, within 5.5 Å of the defect. On that structure, r²SCAN, the screened hybrid HSE06 and the GGA PBEsol give each one's binding energy as the difference of two total energies (ΔSCF), without and with a whole core hole. Its electron leaves the cell, the valence electrons relax, and the atoms and the other core electrons are held. The hole has no spin, and there is no spin–orbit coupling. Such an energy holds a constant of the PAW file, so only its shift is given, from a reference in the same supercell. Our own code aligns each cell with the perfect one by its far atoms' core levels, and takes out the potential of a charged defect's images, as Kumagai and Oba's point charges (Phys. Rev. B 89, 195205) in the crystal's calculated static permittivity. Bader charges are from critic2, with the smooth valence density summed in the whole density's basins, so they can differ from all-electron ones. The warm-ups start from neutral atoms' density, which in a charged cell draws a harmless warning from VASP's mixer (BRMIX).", "definitions": "A positive shift is to a higher binding energy. It's that between two peaks of one sample, with one Fermi level, in the limit of few defects. A defect that moves the Fermi level also moves all the peaks together, which isn't counted. A charged defect's own potential is counted, with no screening by free carriers or by a nearby defect of the other sign. The initial-state part is from the Kohn–Sham core level in the ground state, and the screening part is the rest, which is negative where the electrons screen the hole better than at the reference. The final state is the one that an SCF with a closed shell reached, and there are no satellites, widths or intensities. Few atoms lie beside a dilute defect, so a shift doesn't show that its peak could be seen. A small v is a vacancy.", "lab_check": "This method missed its lab check, whose mark was a mean miss of 25%. On 36 shifts of a host's atom with one or two known bonds changed, r²SCAN's mean miss was 0.63 eV, or 56% of the measured shifts' mean size (59% in HSE06 and 52% in PBEsol). Of the 34 that were measured at 0.3 eV or more, it gave 33 the right sign and 1 almost no shift, but it gave the smaller shift of Si–H in silicon the wrong sign. All are lines of O, C, Si, Ge or As, so no metal's line was checked, and none was measured at a lone defect in a bulk crystal. They are of the same bond at a surface, at an interface or in a film, where its strain, screening and charge differ. Our shift was too large in 13 of the 14 where our defect was charged (mostly O–H), and too small in 15 of the 22 where it was neutral. On 6 shifts between two forms of a guest, mostly in heavily doped or implanted samples, r²SCAN's mean miss was 2.55 eV (89%), with every sign right. Most of that miss is from two shifts in SiO₂ between forms of opposite charge, which it made about 2.5 times too large.", "known_error": "In our tests in r²SCAN, a cell about twice as large moved 35 shifts at 16 charged defects by a mean 0.02 eV (1.5% of their mean size) and at most 0.08, and 12 shifts at 6 neutral ones by a mean 0.04 eV (6%) and at most 0.15, at a deep defect in silicon. A cutoff of 600 eV with harder PAW files for the light elements moved 20 shifts by a mean 0.01 eV (0.7%). Like atoms' core levels in the perfect cells differ by up to 0.04 eV, and mostly by under 0.01, so a shift of under 0.1 eV means little. Searching 61 defects again, with three times the random moves, found a lower state at 7 of their 183 stable charges (4%).", "notes": ["In our test on one pair of gas molecules, the frozen core of this PAW file for B made the B 1s shift 7% larger than all-electron ΔSCF's in PySCF."], "lines": [{"line": "B 1s", "atom": "B1", "which": "the defect's own B", "neighbours_in_r²SCAN": "4 N at 1.50 to 1.76 Å", "Bader_charge_in_r²SCAN_e": 2.14, "against": "the line of B_Al(0) in the same crystal", "shift_eV": {"r²SCAN": -1.77, "HSE06": -1.76, "PBEsol": -1.74}, "agreement_between_methods": "The three methods agree on the sign. They span 0.03 eV, or 2% of their mean size.", "parts_in_r²SCAN_eV": {"initial_state": -1.8, "screening": 0.03}, "alignment_and_images_included_in_r²SCAN_eV": -1.29, "reference_sites_in_r²SCAN": [{"neighbours": "4 N at 1.66 to 1.68 Å", "Bader_charge_e": 2.13}]}, {"line": "N 1s", "atom": "N2", "which": "the N whose bonds the defect changes most, or one of several such, which is on or near a site of its own, 1.5 Å from the nearest part of the defect", "neighbours_in_r²SCAN": "1 B at 1.50 Å and 2 Al at 1.84 to 1.85 Å", "Bader_charge_in_r²SCAN_e": -2.29, "against": "the line of N in the perfect crystal", "shift_eV": {"r²SCAN": -2.5, "HSE06": -2.54, "PBEsol": -2.41}, "agreement_between_methods": "The three methods agree on the sign. They span 0.13 eV, or 5% of their mean size.", "parts_in_r²SCAN_eV": {"initial_state": -2.44, "screening": -0.06}, "alignment_and_images_included_in_r²SCAN_eV": -1.35, "reference_sites_in_r²SCAN": [{"neighbours": "4 Al at 1.89 to 1.90 Å", "Bader_charge_e": -2.4}]}, {"line": "N 1s", "atom": "N6", "which": "of the N at and around the defect, the one with the largest initial-state shift, which is on or near a site of its own, 2.1 Å from the nearest part of the defect", "neighbours_in_r²SCAN": "3 Al at 1.78 to 1.79 Å", "Bader_charge_in_r²SCAN_e": -2.32, "against": "the line of N in the perfect crystal", "shift_eV": {"r²SCAN": -3.07, "HSE06": -3.1, "PBEsol": -2.96}, "agreement_between_methods": "The three methods agree on the sign. They span 0.14 eV, or 5% of their mean size.", "parts_in_r²SCAN_eV": {"initial_state": -2.99, "screening": -0.08}, "alignment_and_images_included_in_r²SCAN_eV": -1.31, "reference_sites_in_r²SCAN": [{"neighbours": "4 Al at 1.89 to 1.90 Å", "Bader_charge_e": -2.4}]}], "structure_in_r²SCAN": {"shape": "One B lies on a 4-fold site of Al, with 4 N at 1.50 to 1.76 Å. A 4-fold site of Al is empty, 3.10 Å from the B.", "largest_force_eV_per_Å": 0.02, "triplet_above_the_closed_shell_at_this_structure_and_k_point_eV": 4.34, "nearest_and_most_shifted_atoms": {"columns": "atom, x, y and z (Å from the defect's middle), Bader charge (e), and initial-state shift (eV; Al 2p, B 1s and N 1s) from its own site in the perfect crystal, or for one of the defect's own atoms from its reference", "rows": ["B1 -1.551 -0.036 0.003 +2.14 -1.80", "N2 -0.415 -0.850 -0.547 -2.29 -2.44", "N3 -1.577 0.029 1.710 -2.33 -1.07", "N4 -3.027 -0.765 -0.520 -2.32 -1.10", "N5 -1.572 1.638 -0.532 -2.31 -1.07", "N6 1.570 2.022 -0.635 -2.32 -2.99", "N7 3.288 -0.964 -0.631 -2.33 -2.85", "N8 1.559 0.038 2.347 -2.35 -2.53", "Al9 -0.034 -0.807 -2.353 +2.39 -1.46", "Al10 -0.050 -2.564 0.000 +2.39 -1.45", "Al11 -0.012 -0.841 2.398 +2.40 -1.52", "Al12 -3.068 -0.831 -2.434 +2.39 -0.99", "Al13 -3.073 -2.604 -0.005 +2.39 -0.97", "Al14 -3.091 -0.847 2.430 +2.39 -0.98", "Al15 3.096 -0.853 -2.414 +2.39 -1.63", "Al16 1.558 1.819 -2.418 +2.39 -1.70", "Al17 0.015 2.618 -0.003 +2.39 -1.69", "Al18 3.106 -2.623 -0.005 +2.39 -1.67", "Al19 3.086 2.712 -0.006 +2.39 -1.71"]}, "references": {"B_Al(0)": "One B lies on a 4-fold site of Al, with 4 N at 1.66 to 1.68 Å."}, "primitive_cell_Å": ["3.1071 0.0000 0.0000", "-1.5536 2.6908 0.0000", "0.0000 0.0000 4.9789"], "supercell_matrix": [[-4, 0, 0], [1, -2, 2], [2, 5, 0]], "nearest_image_Å": 12.4}, "run_times": ["r²SCAN relaxation in VASP, with core levels and a triplet's single point, 2 runs (159 to 160 atoms): 589 to 593 s each on 16 vCPUs (AMD EPYC).", "r²SCAN relaxation of the perfect cell in VASP, with core levels (160 atoms): 205 s on 16 vCPUs (AMD EPYC).", "r²SCAN single point in VASP, and its Bader charges in critic2, 3 runs (159 to 160 atoms): 245 to 328 s each on 16 vCPUs (AMD EPYC, Intel Xeon).", "r²SCAN single points without a core hole and with each, in VASP, from a semilocal warm-up, 3 runs (159 to 160 atoms): 313 to 847 s each on 16 vCPUs (AMD EPYC).", "HSE06 single point without a core hole, in VASP, from a semilocal warm-up, 3 runs (159 to 160 atoms): 419 to 627 s each on 16 vCPUs (AMD EPYC, Intel Xeon).", "HSE06 single point with a core hole, in VASP, from a semilocal warm-up, 5 runs (159 to 160 atoms): 400 to 741 s each on 16 vCPUs (AMD EPYC).", "PBEsol single points without a core hole and with each, in VASP, from a semilocal warm-up, 3 runs (159 to 160 atoms): 100 to 310 s each on 16 vCPUs (AMD EPYC, Intel Xeon).", "PBEsol single point without a core hole, in VASP, from a semilocal warm-up (160 atoms): 59 s on 16 vCPUs (Intel Xeon)."]}